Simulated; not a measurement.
{"formula": "La2HfSe5", "space_group": "Pnma", "property": "surface energy and band edges", "of": {"face": "(0 1 1)", "termination": "La, with Se at 0.31 Å beneath it as cut"}, "method": {"name": "r²SCAN on a slab, with HSE06 for the band edges that are marked so", "program": "dft", "known_error": "In our tests on ten faces, ionisation energies were on average 0.4 eV off in HSE06 and 0.8 in r²SCAN, and up to 1.1 and 1.7 too low (MgO), and seven faces' affinities 0.3 and 0.4 eV off on average, and up to 0.9 and 1.2; the surface energy is untested."}, "notes": ["The cut breaks 11.5 La–Se (3.07 to 3.20 Å) and 2.9 Hf–Se (2.85 Å) bonds per nm², for the two new faces together.", "The slab is bare and stoichiometric. A learned potential (PET-OMat) chose its cut and starting positions, from which r²SCAN relaxed it, with its middle held. A reconstruction may have been missed.", "The values leave out spin–orbit coupling.", "The remaining notes are on the crystal's structure and ground state.", "The gap in r²SCAN is typically 20 to 30% too narrow, by our tests."], "values": {"surface_energy_J_per_m2": 0.53, "ionisation_energy_eV": 4.29, "electron_affinity_eV": 3.19, "ionisation_energy_hse06_eV": 4.54, "electron_affinity_hse06_eV": 3.12, "gap_at_face_eV": 1.1, "tensile_surface_stress_averaged_over_directions_N_per_m": 1.0, "outer_atoms_move_out_from_slab_middle_A": {"La": -0.3}}, "structure": {"cell": {"a": 12.05, "b": 8.554, "c": 7.77}, "sites": [["La", "8d", 0.1723, -0.0001, 0.0561], ["Hf", "4c", 0.0086, 0.25, 0.5728], ["Se", "4c", 0.0057, 0.25, 0.9414], ["Se", "4c", 0.1898, 0.25, 0.3593], ["Se", "4c", 0.2929, 0.25, 0.8399], ["Se", "8d", 0.0741, 0.5351, 0.6756]], "relaxed_in": "r²SCAN", "starting_structure": "a calculated one from the Materials Project", "slab": {"atoms": 96, "thickness_A": 17.3, "surface_cell": {"a": 11.56, "b": 12.05, "gamma": 90.0}}}, "ground_state": {"method": "r²SCAN", "program": "dft", "energy_above_hull_meV_per_atom": 0, "magnetic_order": "none"}, "run_times": {"this_property": ["The learned potential PET-OMat, first guess at the structure, which DFT may not use (32 atoms): 11 s on 4 vCPUs (AMD EPYC).", "The learned potential PET-OMat, screening and relaxations of candidate slabs, 3 runs (at most 128 atoms): from 76 s (1 face) to 8.5 min (13 faces) on 16 vCPUs, summing to 11 min.", "r²SCAN relaxation in a fixed cell, 7 runs (cell with vacuum): from 22 s (32 atoms, 6 k-points, 4 steps) to 2.4 min (96 atoms, 4 k-points, 7 steps) on 16 vCPUs, summing to 8.0 min.", "r²SCAN single point, 7 runs (cell with vacuum): from 11 s (32 atoms, 9 k-points) to 59 s (96 atoms, 4 k-points) on 16 vCPUs (AMD EPYC), summing to 4.1 min.", "r²SCAN single point, 6 runs (32 atoms): from 25 s (4 k-points, cell with vacuum) to 50 s (9 k-points, cell with vacuum) on 4 vCPUs (AMD EPYC), summing to 3.5 min.", "r²SCAN single point with band energies, 3 runs (cell with vacuum): from 83 s (64 atoms, 9 k-points, bands at 16 k-points) to 3.4 min (96 atoms, 4 k-points, bands at 12 k-points) on 16 vCPUs, summing to 7.1 min.", "r²SCAN single point with band energies, 2 runs (32 atoms, bands at 1 k-point): 26 s (12 k-points) and 35 s (24 k-points) on 4 vCPUs (AMD EPYC).", "HSE06 single point (32 atoms, 12 k-points): 34 s on 32 vCPUs (AMD EPYC).", "HSE06 single point, 3 runs (cell with vacuum): from 68 s (32 atoms, 4 k-points) to 2.7 min (64 atoms, 2 k-points) on 16 vCPUs (AMD EPYC), summing to 5.0 min.", "Together these used 10 vCPU-hours.", "These runs were for 4 cuts of its faces together."]}}